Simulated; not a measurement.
{"formula": "Cs2SrCd2Te4", "space_group": "C2/m", "property": "relaxed structure and formation energy", "method": {"name": "r²SCAN+rVV10", "program": "dft"}, "notes": ["A learned potential took the relaxation's first steps, and DFT finished it. No distortion of lower symmetry was looked for, except any that an order of spins or orbitals brings, so the crystal may be unstable against one.", "The values with spin–orbit coupling rest on a further run, with no atom moved. All the others leave it out.", "The hull is built from a list of measured and predicted phases of these elements, in the same method. Most of those were relaxed by a learned potential and then loosely by DFT, which in a few left the potential's cell as it was.", "A label such as Te1 counts that element's sites, in the structure's order.", "Our list of phases has no other structure of this formula, so none was compared.", "The gap in r²SCAN+rVV10 is typically 20 to 30% too narrow, by our tests.", "With spin–orbit coupling a gap in r²SCAN+rVV10 is usually too narrow, so it needn't be nearer the real one than the gap without."], "values": {"formation_energy_eV_per_atom": -1.196, "energy_above_hull_meV_per_atom": 0, "cohesive_energy_eV_per_atom": 2.99, "band_gap_eV": 1.92, "gap_is_direct": false, "least_direct_gap_eV": 1.97, "density_g_per_cm3": 5.14, "volume_Å3_per_atom": 39.1, "magnetic_order": "none", "formation_energy_with_spin_orbit_eV_per_atom": -1.19, "band_gap_with_spin_orbit_eV": 1.69, "least_direct_gap_with_spin_orbit_eV": 1.73, "dimensions_of_bonding": 3, "is_polar": false, "nearest_neighbours_Å": {"Cd–Te": 2.77, "Sr–Te": 3.3, "Cs–Te": 3.86}, "neighbours": {"Cs": "7 Te at 3.86 to 4.03 Å", "Sr": "6 Te (4 at 3.30 and 2 at 3.45 Å) [SrTe₆ octahedron]", "Cd": "4 Te (1 at 2.77, 2 at 2.91 and 1 at 2.95 Å) [CdTe₄ tetrahedron, angles 104 to 114°]", "Te1": "3 Cd (2 at 2.91 and 1 at 2.95 Å), 1 Sr at 3.45 Å and 3 Cs (2 at 3.94 and 1 at 4.03 Å)", "Te2": "1 Cd at 2.77 Å, 2 Sr at 3.30 Å and 4 Cs (2 at 3.86 and 2 at 3.89 Å)"}, "shortest_distances_of_other_pairs_Å": {"Cd–Cd": 3.59, "Sr–Cd": 3.87}, "lowest_mixture_of_other_formulas": [{"formula": "Cs2Cd3Te4", "space_group": "Ibam", "share_of_atoms": 0.5, "formation_energy_eV_per_atom": -0.872, "structure_is_from": "the Materials Project"}, {"formula": "Cs2CdTe2", "space_group": "Ibam", "share_of_atoms": 0.278, "formation_energy_eV_per_atom": -1.092, "structure_is_from": "OQMD"}, {"formula": "SrTe", "space_group": "Fm-3m", "share_of_atoms": 0.222, "formation_energy_eV_per_atom": -2.04, "structure_is_from": "the Materials Project"}], "energy_above_that_mixture_meV_per_atom": -3}, "structure": {"cell": {"a": 17.661, "b": 4.684, "c": 8.993, "beta": 108.89}, "sites": [["Cs", "4i", 0.1274, 0, 0.5516], ["Sr", "2a", 0, 0, 0], ["Cd", "4i", 0.3302, 0, 0.0252], ["Te", "4i", 0.205, 0, 0.1768], ["Te", "4i", 0.4822, 0, 0.2443]], "relaxed_in": "r²SCAN+rVV10", "before_relaxation": {"source": "a calculated one from the Alexandria database", "space_group": "C2/m", "cell": {"a": 17.999, "b": 4.757, "c": 9.14, "beta": 108.81}, "sites": [["Cs", "4i", 0.1267, 0, 0.5526], ["Sr", "2a", 0, 0, 0], ["Cd", "4i", 0.3305, 0, 0.0251], ["Te", "4i", 0.205, 0, 0.1744], ["Te", "4i", 0.4818, 0, 0.2417]]}}, "notes_on_the_results": {"notes": ["Through its 6 Te, Sr shares edges with 2 Sr and 4 Cd, and corners with 2 Cd. Through its 4 Te, Cd shares edges with 2 Sr and 2 Cd, and corners with 1 Sr and 2 Cd (Cd–Te–Cd 107°). That count leaves out Cs.", "The formation energy is relative to bcc Cs, fcc Sr (ferromagnetic in r²SCAN+rVV10, unlike the real metal; the moments lower that metal by about 8 meV per Sr atom), hcp Cd and trigonal Te.", "The relaxed crystal is itself among the listed phases, one from Alexandria.", "No moments survive from a start with parallel spins.", "The band gap is indirect, from Γ to the zone-boundary point k = (1, 0, −0.5). The least direct gap lies at Γ. Here k is in the reciprocal axes of the conventional cell."], "on_the_method": {"known_error": "On compounds with a large volume per atom in our tests, it missed measured formation enthalpies by 0.06 eV per atom and volumes by 1.7% on average. Its competing phases and elements may have used any of our builds. Put on one zero, their energies agreed within 0.13 meV per atom in nine of ten, but about one magnetic run in fifty ended in another state."}}, "run_times": {"relaxation_and_ground_state": ["The learned potential PET-MAD, first guess at the structure, which DFT may not use (9 atoms): 14 s on 4 vCPUs (AMD EPYC).", "r²SCAN+rVV10 single point, 2 runs (9 atoms, 24 k-points): 14 s and 17 s (spin-polarised) on 4 vCPUs (Intel Xeon).", "r²SCAN+rVV10 relaxation (9 atoms, 24 k-points, 6 steps): 28 s on 4 vCPUs (Intel Xeon).", "r²SCAN+rVV10 relaxation (9 atoms, 135 k-points, 2 steps): 12 s on 16 vCPUs (Intel Xeon).", "r²SCAN+rVV10 single point with band energies (9 atoms, 24 k-points, bands at 65 k-points): 11 s on 16 vCPUs (Intel Xeon).", "r²SCAN+rVV10 single point with band energies, 2 runs (9 atoms, 24 k-points): 22 s (bands at 15 k-points) and 32 s (bands at 18 k-points) on 4 vCPUs (Intel Xeon).", "r²SCAN+rVV10+SOC single point with band energies, 2 runs (9 atoms, 24 k-points): 15 s (bands at 8 k-points) and 21 s (with a search for the band edges over many further k-points) on 16 vCPUs (Intel Xeon).", "Together these used 24 vCPU-minutes."]}}